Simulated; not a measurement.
{"formula": "Sn3Bi3Sb", "space_group": "P-1", "property": "Mössbauer parameters", "of": {"nucleus": "119Sn"}, "method": {"name": "r²SCAN+rVV10", "program": "dft", "known_error": "In our tests its isomer shifts missed 27 measured ones by 0.12 mm/s on average, and its splittings were typically a quarter off, and too large for tin(II)."}, "notes": ["The parameters are for atoms at rest. Velocities are for the γ ray of 23.87 keV. The splitting has the sign of eQVzz, for the excited level's tabulated quadrupole moment Q of −132 mb (Stone, IAEA, INDC(NDS)-0833, 2021). A site's number counts its element's sites in the structure's order.", "The isomer shift is against CaSnO₃ or SnO₂, from the density at the nucleus by a straight line that is fitted to the measured shifts of 27 sites. How well it ranks similar crystals hasn't been tested.", "Spin–orbit coupling is left out, which can move the gradients at and beside Sn, Bi and Sb. In our tests it moved some heavy elements' by next to nothing, and Bi's in Bi₂Se₃ by over half.", "Where the asymmetry is near 1, the signs and Vzz's axis say little."], "caution": "The crystal's structure or ground state is in some doubt; see the notes after the results.", "structure": {"cell": {"a": 7.01, "b": 6.986, "c": 9.345, "alpha": 90.04, "beta": 107.01, "gamma": 101.52}, "sites": [["Sn", "2i", 0.0476, 0.0994, 0.288], ["Sn", "2i", 0.1575, 0.5247, 0.4176], ["Sn", "2i", 0.3779, 0.1841, 0.1364], ["Bi", "2i", 0.2534, 0.7556, 0.9972], ["Bi", "2i", 0.3135, 0.945, 0.5728], ["Bi", "2i", 0.4665, 0.3964, 0.7097], ["Sb", "2i", 0.1051, 0.3155, 0.8537]], "relaxed_in": "r²SCAN+rVV10", "starting_structure": "a calculated one from the Alexandria database"}, "values": {"sites": {"Sn1": {"isomer_shift_mm_per_s": 2.46, "quadrupole_splitting_mm_per_s": 0.27, "Vzz_1e21_V_per_m2": -2.95, "asymmetry": 0.81, "Vzz_axis": "along its bonds to Bi and Sn"}, "Sn2": {"isomer_shift_mm_per_s": 2.51, "quadrupole_splitting_mm_per_s": -0.46, "Vzz_1e21_V_per_m2": 5.24, "asymmetry": 0.55, "Vzz_axis": "along its bonds to Bi and Sb"}, "Sn3": {"isomer_shift_mm_per_s": 2.51, "quadrupole_splitting_mm_per_s": -0.54, "Vzz_1e21_V_per_m2": 6.41, "asymmetry": 0.24, "Vzz_axis": "along its bonds to Bi and Sb"}}, "mean_isomer_shift_mm_per_s": 2.49}, "ground_state": {"method": "r²SCAN+rVV10", "program": "dft", "energy_above_hull_meV_per_atom": 67, "magnetic_order": "none"}, "notes_on_the_results": {"notes": ["At Sn1, a coarser mesh of k-points changes the quadrupole splitting by 0.03 mm/s.", "At Sn2, a coarser mesh of k-points changes the quadrupole splitting by 0.03 mm/s.", "By Löwdin's projections, Sn1's valence shell holds 1.57 s and 2.47 p electrons, of which the p orbital along the axis of Vzz holds 0.84 electrons, and the two across it 0.81 each on average; Sn2's valence shell holds 1.58 s and 2.45 p electrons, of which the p orbital along the axis of Vzz holds 0.79 electrons, and the two across it 0.83 each on average; Sn3's valence shell holds 1.59 s and 2.45 p electrons, of which the p orbital along the axis of Vzz holds 0.78 electrons, and the two across it 0.84 each on average. These counts move charge from anions to cations, so they compare only between sites with like neighbours, and to about 0.03 electron. In our tests an imbalance of under 0.2 electron followed the gradient poorly. In a few test crystals an s electron was worth about +3.6 mm/s of shift, and a p electron −0.4.", "The remaining notes are on the crystal's structure and ground state.", "The crystal's relaxation moved far from the starting structure."]}, "run_times": {"this_property": ["r²SCAN+rVV10 single point with electric field gradients, 2 runs (14 atoms): 45 s (245 k-points) and 48 s (486 k-points) on 16 vCPUs.", "r²SCAN+rVV10 single point (14 atoms, 245 k-points): 28 s on 16 vCPUs (AMD EPYC).", "Together these used 32 vCPU-minutes."]}}